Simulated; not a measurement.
{"formula": "NaCdAs", "space_group": "Pnma", "property": "point defect", "of": {"defect": "Ho on Na's site"}, "method": {"name": "r²SCAN supercell at one k-point, searched from several starting structures in PBEsol, corrected for its size, and set against HSE06's band edges, with the 4f electrons of Ho held in the core, as many as Ho³⁺ has", "program": "VASP 6.6.1, with our DFT code for the band edges and the permittivity, and pydefect 0.10.1 for the correction", "known_error": "This sort of defect wasn't checked systematically, but donors' levels deeper than 0.1 eV were 0.4 eV from measured ones on average, and anion vacancies' 0.6 eV; any level at which the 4f shell of Ho gains or loses an electron is missing, and so is any charge that needs one; formation energies were 0.5 eV off for Schottky and Frenkel pairs, nearly all in halides, and a like calculation of neutral oxygen vacancies was 0.8 eV off; those tests had no host whose gap r²SCAN closes."}, "notes": ["Charges from +2 to 0 were calculated, in a supercell of 48 atoms whose images lie 11.1 Å apart. There, at one mean-value k-point, away from Γ, VASP relaxed eleven defect structures with PBEsol, and then, with r²SCAN, the best at each charge that the defect held. A relaxation stops, often at its first step in the second functional, once it is predicted to gain under 4 meV more in the first or 8 meV in the second, and that gain is counted. One that runs out of steps may have up to 50 meV left. The size correction (after Kumagai and Oba) uses a static permittivity of 22, from our DFT code's perturbation theory with r²SCAN. That functional gives this crystal a direct gap of only 0.09 eV, so the permittivity is a rough one, from a coarse k-mesh that avoids the points of high symmetry.", "Aligned by the mean electrostatic potential, HSE06's valence-band top lies 0.16 eV below r²SCAN's, and its conduction-band bottom 0.01 eV below r²SCAN's, whose gap is 0.08 eV with the supercell's settings. Unless it is said below, a deep level stays put while those edges move, so its depth changes by that edge's shift."], "caution": "Some of these results are doubtful; see the notes after them.", "values": {"host_band_gap_eV": 0.23, "stable_charges": [2, 1, 0], "further_charges_may_be_stable": true, "transition_levels": [{"charges": "+2/+1", "above_valence_band_eV": 0.23, "below_conduction_band_eV": 0.01, "kind": "shallow donor"}, {"charges": "+1/0", "above_valence_band_eV": 0.23, "below_conduction_band_eV": 0.0, "kind": "shallow donor"}], "formation_energy_with_fermi_level_at_valence_band_top_eV": {"+2": 0.38, "+1": 0.6, "0": 0.83}, "formation_energy_with_fermi_level_in_mid_gap_eV": 0.61, "growth_for_these_energies": {"favours_the_defect": "most", "chemical_potentials_from_elements_at_0_K_eV": {"Ho": -2.74, "Na": -0.64}, "in_equilibrium_with": ["elemental Cd", "solid HoAs from the Materials Project"]}}, "structure": {"cell": {"a": 7.549, "b": 4.461, "c": 8.071}, "sites": [["Na", "4c", 0.018, 0.25, 0.1741], ["Cd", "4c", 0.1507, 0.25, 0.5749], ["As", "4c", 0.2782, 0.25, 0.8912]], "relaxed_in": "r²SCAN", "starting_structure": "a measured one from the Crystallography Open Database"}, "ground_state": {"method": "r²SCAN", "program": "our DFT code", "energy_above_hull_meV_per_atom": 0, "magnetic_order": "none"}, "notes_on_the_results": {"notes": ["The level (+2/+1) is shallow: no deeper state of its electron was found by a search that began in PBEsol, and a hydrogen-like model with a calculated band mass of 0.056 free-electron masses binds it by under 0.01 eV. The level (+1/0) is shallow: no deeper state of its electron was found by a search that began in PBEsol, and a hydrogen-like model with a calculated band mass of 0.056 free-electron masses binds it by under 0.01 eV.", "At a charge of +2, it has 5 As at 2.87 to 3.07 Å, 6 Cd at 3.35 to 3.54 Å and 2 Na at 3.72 to 3.76 Å, where Na had 5 As at 3.01 to 3.23 Å, 6 Cd at 3.27 to 3.45 Å and 2 Na at 3.60 Å.", "The 4f electrons of Ho are held in the core, so any band edge, level or trapping that they would bring is left out. No run was made at a negative charge, since the search stops where PBEsol shows no level of the defect's own for more electrons, so such a state isn't ruled out.", "With so narrow a gap in r²SCAN the bands are far from parabolic, so the band mass is rough, and so is a shallow level's depth. Only the nearest neighbours are listed, so longer bonds may be left out.", "The remaining notes are on the crystal's structure and ground state.", "Learned potentials relaxed some other structures of this formula and put them higher, and DFT didn't calculate them, so one may still be lower.", "In r²SCAN, a gap as narrow as this crystal's is often half the real one, or less."]}, "run_times": {"this_property": ["Our DFT code, r²SCAN single point (12 atoms, 45 k-points): 13 s on 4 vCPUs (AMD EPYC).", "Our DFT code, HSE06 single point (12 atoms, 54 k-points): 41 s on 16 vCPUs (AMD EPYC).", "Our DFT code, HSE06 single point with band energies, 2 runs (12 atoms, 54 k-points, bands at 4 k-points): 80 to 98 s each on 16 vCPUs (AMD EPYC).", "Our DFT code, r²SCAN single point with band energies (12 atoms, 72 k-points, bands at 4 k-points): 19 s on 4 vCPUs (Intel Xeon).", "Our DFT code, r²SCAN DFPT permittivity and Born charges with their ground state (12 atoms, 45 k-points): 3.4 min on 16 vCPUs (AMD EPYC).", "Our DFT code, r²SCAN DFPT Γ-point phonons with their ground state (12 atoms, 45 k-points): 11 min on 16 vCPUs (AMD EPYC).", "pydefect, finite-size charge corrections, 7 runs: 2 to 3 s each on 4 vCPUs (Intel Xeon), summing to 16 s.", "Its runs, timed or not, include those on the perfect crystal, and any on an element, but not those behind its hull of competing phases."]}}